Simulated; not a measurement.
{"formula": "VFe6Co", "space_group": "P4/mmm", "property": "magnetocrystalline anisotropy and orbital moments", "method": {"name": "r²SCAN with spin–orbit coupling, in the projected form, by second variation, summed by tetrahedra, without the spins' canting", "program": "dft", "known_error": "On 20 ferromagnetic metals in our tests, given their measured structures and orders, it had the measured easy direction for 16 and the anisotropy constant within a factor of two for 10, but another order can reverse its sign. r²SCAN has no unique form for spins that can tilt. On 60 random magnets with small cells, in the DFT code but with smearing, older PAW data and coarser k-meshes, the spin–orbit part in its multicollinear form, which we trust less, differed from the projected form's by a median of 21%, and had the other sign for 6."}, "notes": ["In the calculated order, spins are parallel out to 2.46 Å, and opposed in all of the Fe3–V pairs at 2.50 Å and in none of the Fe3–Fe3 pairs at 2.83 Å. An element's sites are numbered as they come in the structure. The real crystal's pattern can be another.", "The anisotropy field is 2K/M, the magnetic hardness is √(K/μ₀M²), and the bound on the energy product is for a coercivity as large as that field.", "The anisotropy is for 0 K, and includes the dipolar energy. We haven't tested the orbital moments against measurements.", "The remaining notes are on the crystal's structure and ground state.", "r²SCAN puts the magnetic metals Cr, Fe and Co too low in energy beside many of their compounds, so one that has been made can seem unstable, most of all where that element is among its competing phases.", "r²SCAN can give a metal moments that are too large, or that the real one lacks, and can choose the wrong order."], "values": {"anisotropy_constant_MJ_per_m3": 0.057, "anisotropy_energy_meV_per_magnetic_atom": 0.0042, "easy_axis": "c", "direction_is_clear_of_the_k_point_error": true, "anisotropy_field_T": 0.077, "magnetic_hardness_parameter": 0.14, "bound_on_the_energy_product_kJ_per_m3": 109, "spin_magnetisation_T": 1.86, "orbital_moments_μB": {"spins along c": {"V": -0.028, "Fe1": 0.051, "Fe2": 0.052, "Fe3": 0.049, "Co": 0.074}, "spins along a": {"V": -0.029, "Fe1": 0.05, "Fe2": 0.053, "Fe3": 0.049, "Co": 0.074}}}, "structure": {"cell": {"a": 4.038, "c": 5.769}, "sites": [["V", "1a", 0, 0, 0], ["Fe", "1b", 0, 0, 0.5], ["Fe", "1c", 0.5, 0.5, 0], ["Fe", "4i", 0, 0.5, 0.2551], ["Co", "1d", 0.5, 0.5, 0.5]], "relaxed_in": "r²SCAN", "starting_structure": "a calculated one from the Open Quantum Materials Database"}, "ground_state": {"method": "r²SCAN", "program": "dft", "energy_above_hull_meV_per_atom": 14, "magnetic_order": "ferrimagnetic"}, "notes_on_the_results": {"notes": ["Spin–orbit coupling is added to the collinear state by second variation. In r²SCAN the spin moments within atomic spheres are V −1.73, Fe1 2.72, Fe2 2.52, Fe3 2.72, Co 1.97 μB. The magnetic atoms are taken to be those of V, Fe1, Fe2, Fe3 and Co.", "The easy axis is c. Spins at right angles to it, along a, cost 0.0042 meV per magnetic atom more, so K = 0.057 MJ/m³, to within about 0.016 from the k-points and how they are summed.", "In meV per magnetic atom, the energy along a less that along c is made of +0.0109 from spin–orbit coupling in second variation with smearing, −0.0004 from removing the smearing and −0.0063 from the dipolar fields between the atoms (without a sample's shape). Half the change in each element's spin–orbit energy is V −0.0024, Fe +0.0140, Co −0.0008. That splits what two elements cause together equally between them, and would add up to the first part if second order were exact.", "Orbital moments are means over a site's atoms, projected on orthogonalised (Löwdin) atomic orbitals, in second variation, and positive where parallel to the atom's spin.", "The dipolar part is summed over the spin density of the run without spin–orbit coupling. It leaves out each atom's field on itself, taking an atom to be all the points that lie nearest to it.", "In its projected form, r²SCAN sees the spin density only along the direction that is being tested, so a tilt of the spins away from that direction has no exchange field. Symmetry lets the spins cant when they lie along some of these directions. The projected form leaves out the energy of that canting, which can exceed the whole anisotropy, and reverse its sign.", "The finest k-mesh has 4,536 points. The directions' energies are summed on it by tetrahedra, which have no smearing but converge more slowly with the k-mesh. The density, the spin and orbital moments and the elements' shares have a Gaussian smearing of 0.1 eV. The PAW data and the cutoff, of 561 eV, are the defaults of the DFT code."]}, "run_times": {"this_property": ["r²SCAN single point (8 atoms, 567 k-points, spin-polarised): 27 s on 4 vCPUs (Intel Xeon).", "NumPy and SciPy, dipolar sum over the spin density: 4 s on 4 vCPUs (Intel Xeon).", "r²SCAN single point with force-theorem magnetic anisotropy, continued from the converged state (8 atoms, 567 k-points, 4,536-point k-mesh for the non-self-consistent bands, spin-polarised): 4.4 min on 4 vCPUs (Intel Xeon).", "Together these used 20 vCPU-minutes."]}}